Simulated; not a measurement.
{"formula": "Fe3Rh3Pt2", "space_group": "Pmmm", "property": "orbital make-up of the electronic states", "method": {"name": "r²SCAN, with Löwdin's projections of the states", "program": "our DFT code", "known_error": "In our tests on 61 crystals, our DFT code and VASP agreed within 0.05 eV on a centre and 1 point on a share nine times in ten, but another choice of orbitals often changes a share by 10 to 60% of itself, and typically moves a centre by 0.1 eV, or by 0.3 for an early metal's d and 0.7 for a metal's p."}, "notes": ["Our DFT code projects the states on free atoms' orbitals, made orthogonal by Löwdin's method, and our own script averages over energy, so counts and shares are approximate.", "A shell's centre is the mean energy of the middle 80% of its filled states, over all its element's atoms, and its marks are the means around their 10% and 90% points. Its count includes its share of the bonds, so a formally empty shell has one too.", "Energies are from the Fermi level, and states are counted down to −12 eV. A shell may have gaps between its marks, so its centre is a mean and needn't be a level. Weight in a distant band can pull a mark far out, and the centre too.", "Densities of states are of both spins, and are converged to about 5%, except beside narrow peaks and in dips. Those at the Fermi level are averaged over about 0.1 eV, so beside a steep edge they take in its tail.", "The rest of the states lies in shells that aren't named, such as most elements' outer s, or in no orbital, as between the atoms. Most metals' empty p shells aren't projected on, so their neighbours' counts and shares take in part of that weight.", "These states are calculated without spin–orbit coupling, which would split Pt 5d.", "The remaining notes are on the crystal's structure and ground state.", "r²SCAN puts the magnetic metals Cr, Fe and Co too low in energy beside many of their compounds, so one that has been made can seem unstable, most of all where that element is among its competing phases.", "r²SCAN can give a metal moments that are too large, or that the real one lacks, and can choose the wrong order."], "caution": "The crystal's structure or ground state is in some doubt; see the notes after the results.", "structure": {"cell": {"a": 3.859, "b": 3.873, "c": 7.326}, "sites": [["Fe", "1a", 0, 0, 0], ["Fe", "1c", 0, 0, 0.5], ["Fe", "1f", 0.5, 0.5, 0], ["Rh", "1h", 0.5, 0.5, 0.5], ["Rh", "2s", 0.5, 0, 0.2398], ["Pt", "2r", 0, 0.5, 0.2431]], "relaxed_in": "r²SCAN", "starting_structure": "a calculated one from the Alexandria database"}, "values": {"filled_shells": {"Fe 3d": {"electrons_per_atom": 6.4, "centre_eV": -3.72, "lower_mark_eV": -5.7, "upper_mark_eV": -1.1}, "Rh 4d": {"electrons_per_atom": 8.3, "centre_eV": -2.74, "lower_mark_eV": -5.5, "upper_mark_eV": -0.7}, "Pt 5d": {"electrons_per_atom": 8.9, "centre_eV": -3.97, "lower_mark_eV": -5.9, "upper_mark_eV": -1.3}}, "states_at_the_fermi_level_per_eV_per_atom": 0.65, "mean_states_per_eV_per_atom_in_ranges_from_the_fermi_level": {"−1.5 to 0 eV": 1.1, "−0.3 to 0 eV": 0.8, "0 to 0.3 eV": 0.7, "0 to 1.5 eV": 1.12}, "shares_at_the_fermi_level_percent": {"Rh 4d": 46, "Fe 3d": 27, "Pt 5d": 14, "the rest": 13}, "states_at_the_fermi_level_per_eV_per_atom_of_its_element": {"Fe 3d": 0.48, "Rh 4d": 0.8, "Pt 5d": 0.37}}, "ground_state": {"method": "r²SCAN", "program": "our DFT code", "energy_above_hull_meV_per_atom": 41, "magnetic_order": "ferrimagnetic"}, "notes_on_the_results": {"notes": ["Within 1.5 eV of the Fermi level the density of states, per eV and atom and averaged over about 0.1 eV, is highest (1.88) at +1.20 eV. Within 1.5 eV of the Fermi level it is lowest (0.64) at +0.05 eV.", "The remaining notes are on the crystal's structure and ground state.", "Against the structure on which the magnetic orders were first compared, the lowest one's relaxation strains the crystal by up to 2.0% and shifts atoms by up to 0.04 Å."]}, "run_times": {"this_property": ["Our DFT code, r²SCAN single point with density of states (8 atoms, 405 k-points, 2,601-point k-mesh for the density of states, spin-polarised): 54 s on 16 vCPUs (AMD EPYC)."]}}